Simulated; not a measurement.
{"formula": "Ca4Ta2O9", "space_group": "P2_1/c", "property": "lattice thermal conductivity", "of": {"temperature_K": 600}, "method": {"name": "the phonons' Boltzmann equation with three-phonon, four-phonon and isotope scattering, and wave-like tunnelling between branches, on forces from r²SCAN", "program": "The DFT code, phono3py 4.13 and FourPhonon 1.3, with our own scripts for the force constants", "known_error": "In our test of r²SCAN near 300 K on 7 crystals with such strongly damped phonons, it was typically a factor of 1.4 from the measured value, and mostly too low."}, "notes": ["The crystal is taken as perfectly ordered, and any mixing of its elements on one kind of site, as in a solid solution, would usually lower the conductivity, and greatly if their masses differ widely.", "The conductivity is a mean over directions, for the perfect lattice as it is at 0 K, whether or not that survives to this temperature.", "The force constants were fitted to the forces in 70 randomly displaced supercells, with Born charges found by perturbation theory with r²SCAN.", "The strongest bonds set the cubic forces' share, which says little of a loosely held atom.", "The carriers' medians are weighted by the heat that each mode carries, and that of the free path needn't be the product of the other two. These medians follow whichever modes still carry the heat, so more scattering can raise them.", "Branches are counted from the lowest at each wavevector.", "The phonons' mesh has 63 wavevectors, and a listed mode's share of the heat is that of all its equivalent wavevectors together. The modes nearest Γ also stand for the longer waves that the mesh misses, so their shares, and those of the lowest frequencies, depend on the mesh. The four-phonon rates are sampled at random, so the lifetime and share of a mode that is scattered mostly that way can be far off.", "Tunnelling between branches is in the conductivity, and is left out of the shares of the heat and of the medians.", "An element's sites are numbered in the order in which the structure lists them.", "Wavevectors q are in the reciprocal axes of the conventional cell.", "The values leave out spin–orbit coupling.", "The remaining notes are on the crystal's structure and ground state.", "In a wide-gap oxide of Ti, V, Nb, Ta, Mo or W, the gap in r²SCAN is typically 0 to 15% below the measured edge of absorption, by our tests."], "caution": "Some of these results are doubtful; see the notes after them.", "values": {"conductivity_W_per_m_K": 1.6, "conductivity_by_axis_W_per_m_K": {"a": 1.6, "b": 1.8, "c": 1.6}, "principal_conductivities_W_per_m_K": [1.5, 1.6, 1.8], "isotopically_pure_conductivity_W_per_m_K": 1.6, "conductivity_in_100_nm_grains_W_per_m_K": 1.5, "conductivity_by_axis_within_one_100_nm_grain_W_per_m_K": {"a": 1.5, "b": 1.7, "c": 1.5}, "frequency_below_which_heat_is_carried_in_100_nm_grains_cm-1": {"50%": 54, "90%": 283}, "percent_of_heat_by_the_lowest_three_branches_in_100_nm_grains": 65, "lattice_thermal_diffusivity_mm2_per_s": 0.54, "isochoric_heat_capacity_MJ_per_m3_K": 3.04, "heat_carriers": {"median_free_path_nm": 11, "median_speed_km_per_s": 3.1, "median_lifetime_ps": 3.5, "percent_of_heat_capacity_that_carries_half_the_heat": 0.32}, "frequency_below_which_heat_is_carried_cm-1": {"50%": 53, "90%": 243}, "percent_of_heat_by_frequency_cm-1": {"0 to 50": 44, "50 to 100": 37, "100 to 150": 3, "150 to 200": 3, "200 to 250": 2, "250 to 300": 2, "300 to 350": 2, "350 to 400": 2, "over 400": 4}, "percent_of_heat_by_branch": {"1": 27, "2": 28, "3": 15, "4": 3, "5": 5, "6": 1, "7 to 180": 21}, "modes_that_carry_the_most_heat": [{"branch": 3, "at": "q = (0, 1/7, 0)", "equivalent_wavevectors": 2, "frequency_cm-1": 54, "speed_km_per_s": 5.9, "lifetime_ps": 6.3, "percent_of_heat": 9.2}, {"branch": 1, "at": "q = (0, 0, 1/3)", "equivalent_wavevectors": 2, "frequency_cm-1": 28, "speed_km_per_s": 3.4, "lifetime_ps": 12, "percent_of_heat": 5.2}, {"branch": 2, "at": "q = (0, 0, 1/3)", "equivalent_wavevectors": 2, "frequency_cm-1": 30, "speed_km_per_s": 3.6, "lifetime_ps": 10, "percent_of_heat": 5.1}, {"branch": 2, "at": "q = (0, 1/7, 0)", "equivalent_wavevectors": 2, "frequency_cm-1": 32, "speed_km_per_s": 3.5, "lifetime_ps": 9.5, "percent_of_heat": 4.9}, {"branch": 1, "at": "q = (0, 1/7, 1/3)", "equivalent_wavevectors": 4, "frequency_cm-1": 40, "speed_km_per_s": 3.2, "lifetime_ps": 5.7, "percent_of_heat": 4.2}, {"branch": 2, "at": "q = (1/3, 0, −1/3)", "equivalent_wavevectors": 2, "frequency_cm-1": 42, "speed_km_per_s": 3.4, "lifetime_ps": 5.4, "percent_of_heat": 3.7}, {"branch": 5, "at": "q = (0, 1/7, 1/3)", "equivalent_wavevectors": 4, "frequency_cm-1": 71, "speed_km_per_s": 4.7, "lifetime_ps": 2.2, "percent_of_heat": 3.6}, {"branch": 2, "at": "q = (0, 1/7, 1/3)", "equivalent_wavevectors": 4, "frequency_cm-1": 41, "speed_km_per_s": 3.2, "lifetime_ps": 4.8, "percent_of_heat": 3.6}], "heat_capacity_weighted_anharmonic_linewidth_percent_of_frequency": 7.2, "cubic_forces_at_classical_thermal_displacements_percent_of_harmonic": 22, "four_phonon_percent_of_heat_carrying_phonons_scattering": 19, "tunnelling_percent_of_conductivity": 58}, "structure": {"cell": {"a": 9.807, "b": 5.519, "c": 17.046, "beta": 124.04}, "sites": [["Ca", "2a", 0, 0, 0], ["Ca", "2d", 0.5, 0, 0.5], ["Ca", "4e", 0.0463, 0.0196, 0.395], ["Ca", "4e", 0.2855, 0.5033, 0.7709], ["Ca", "4e", 0.3773, 0.0183, 0.0715], ["Ta", "4e", 0.174, 0.5079, 0.3358], ["Ta", "4e", 0.3322, 0.5105, 0.1641], ["O", "4e", 0.0458, 0.699, 0.7498], ["O", "4e", 0.1226, 0.6154, 0.4238], ["O", "4e", 0.172, 0.1702, 0.5533], ["O", "4e", 0.1979, 0.7039, 0.6293], ["O", "4e", 0.2236, 0.0923, 0.735], ["O", "4e", 0.2638, 0.2103, 0.4038], ["O", "4e", 0.378, 0.6783, 0.3987], ["O", "4e", 0.4434, 0.6183, 0.1069], ["O", "4e", 0.48, 0.2089, 0.2176]], "relaxed_in": "r²SCAN", "starting_structure": "a calculated one from the Materials Project"}, "ground_state": {"method": "r²SCAN", "program": "dft", "energy_above_hull_meV_per_atom": 0, "magnetic_order": "none"}, "notes_on_the_results": {"notes": ["The direction of the lowest principal value lies 12° from the normal to b and c.", "The conductivity would be 12% higher without four-phonon scattering, and unchanged in the relaxation-time approximation.", "Our own correction for the longest sound waves, which phono3py's mesh samples poorly, gives 10% of the conductivity.", "The grains' walls are taken to scatter every phonon. The conductivity in grains includes 0.96 W/(m K) of tunnelling, which was calculated again with the walls' scattering added to the modes' widths. The values by axis within one grain include tunnelling.", "Tunnelling isn't calculated again for the mean values without four-phonon scattering and with one isotope of each element, but is held at 0.96 W/(m K).", "By the fitted force constants, the lowest optical mode at Γ is 66 cm⁻¹, moving the atoms mostly along b, with 62% of its kinetic energy on Ta (36% on Ta1 and 26% on Ta2), 21% on O and 17% on Ca; and the lowest mode of the waves that double the cell, at q = (0, 0, 1/2), is 41 cm⁻¹, moving the atoms mostly along b, with 56% of its kinetic energy on Ta (29% on Ta1 and 27% on Ta2), 23% on Ca and 21% on O. A mode can be low because its atoms are heavy, so these shares needn't show which atom is held most loosely.", "At 600 K its phonons are strongly damped. Heat then also shifts their frequencies, which is left out, and can change the value by a third or more.", "A separate calculation of its harmonic spectrum, by frozen waves, found no imaginary mode at its own wavevectors."]}, "run_times": {"this_property": ["Drawing of randomly displaced supercells: 12 s on 4 vCPUs (AMD EPYC).", "r²SCAN single point, 74 runs: from 13 s (180 atoms, 2 k-points) to 2.9 min (300 atoms, 2 k-points) on 16 vCPUs, summing to 58 min.", "r²SCAN DFPT permittivity and Born charges with their ground state (60 atoms, 16 k-points, further k-points of its own for the field's response): 60 s on 16 vCPUs (AMD EPYC).", "phono3py and FourPhonon, phonon Boltzmann transport with three-phonon scattering and randomly sampled four-phonon processes, after a fit of force constants to given forces (60 atoms, 63 three-phonon q-points): 22 min on 32 vCPUs (AMD EPYC).", "Together these used 28 vCPU-hours."]}}